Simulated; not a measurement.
{"property": "core-level binding energies and their shifts (XPS)", "surface": "bare β-Si₃N₄(10-10)", "species": "NH3 (ammonia), adsorbed whole. Its N is bonded to 1 Si of the surface.", "structure_from": "r²SCAN+rVV10 in our DFT code relaxed it, after a search with a learned potential. It's the lowest structure found in which the adsorbate stays whole, and its reactions, which may lead lower, weren't searched for. In that functional it lies at -2.19 eV from the clean slab and the free adsorbate.", "series": ["Core levels after adsorption of the hydrides of C, N, O and F on bare β-Si₃N₄(10-10), changing the element", "Core levels after adsorption of NHx on bare β-Si₃N₄(10-10), changing the number of H"], "slab": "The slab was cut from the bulk crystal, with six planes of Si. Its lowest layers are held at the bulk's places, and their cut bonds are capped with H. Its top was annealed with the learned potential PET-MAD-S 1.6, and r²SCAN+rVV10 then chose among several forms. Here its cell has 36 Si, 49 N and 15 H in all, on 1.32 nm², which makes 0.76 of the added species per nm². This is the cleaved face, on which half of the threefold Si atoms have sunk towards a fourth N. It has states in the gap.", "definition": "A binding energy is the energy that takes one electron out of that atom's core shell, with the other electrons relaxed and the nuclei held, as in the main line of an X-ray photoelectron spectrum (XPS). It counts from the clean face's vacuum level, with the substrate's own lines held where they are on the clean face, as spectra are aligned in practice. A measured spectrum counts from the sample's Fermi level, and so lies several eV lower, so it's the distances between the lines here, the substrate's included, that compare with one. A shift is this line less the other, so that a positive one is a higher binding energy. Its initial-state part is the change in the depth of the shell's Kohn–Sham level without a hole, and its final-state part is the rest, which is negative where the hole is better screened. Satellites, multiplets and vibrations are left out.", "method": "Plane-wave PAW DFT in VASP 6.6.1, in r²SCAN, HSE06 and PBEsol, all on that one structure, with a cutoff of 450 eV, real-space projectors, Gaussian smearing of 0.05 eV, the Γ point, and the Coulomb kernel cut off across the vacuum. The PAW files are Si_GW, N_GW and H. Each energy is the difference of two self-consistent total energies, with and without the hole (ΔSCF). The hole is spherical and has no spin, and the rest of the core is frozen. The runs have no spin. The electron leaves the slab. Our own classical correction turns the thin slab, with a hole in every cell, into a thick solid with one hole. It treats the hole as a charge in a layered dielectric (after Komsa and Pasquarello, Phys. Rev. Lett. 110, 095505, 2013), whose permittivity is the slab's own answer to a field in r²SCAN. With a hole the bands' fillings are held, with few or no empty bands, so VASP's warnings of too few bands and of their order are expected. The energy is minimised until a step gains under 3 meV, or for at most 16 steps (twice, if those still gain over 30), in PBEsol from the ground state's orbitals, and then in each other functional from the last one's. That aims at the state which grows out of the ground state, though where the hole pulls an empty level down, electrons can drift into it. Charges are Bader's, from critic2, and count the hole's own. They're only a rough guide to a shift, since a hole makes its atom's basin swell, and the border between two atoms of one element moves easily. So a species' gain of Bader electrons overstates what the hole draws from the slab, most of all where its atom is bonded to the surface. A bond here is a distance within about 0.4 Å of the sum of two covalent radii.", "scale": "The calculation gives only differences, so each functional is made to match one measured line of each element, which no shift depends on: N 1s at 405.52 eV in NH3 gas (as given by Jana and Herbert, 2023); Si 2p3/2 at 107.1 eV in SiH4 gas (our estimate from the 107.3 eV that Ozaki et al., 2016 give for Si 2p, which we take for the doublet's centre).", "known_errors": "Our lab check was on OH, water and small molecules on oxides, half of them on TiO₂. r²SCAN missed 14 measured shifts between two lines of one element in one sample by 0.30 eV on average, or 11% of their mean size (HSE06 by 0.31 eV and PBEsol by 0.29 eV), and by 1.1 at most, and had the right sign in 14 of the 14 of 0.2 eV or more. It missed 4 distances between lines of unlike elements by 0.34 eV on average, or 0.16% (HSE06 by 0.26 eV and PBEsol by 0.53 eV), and by 0.5 at most. That met our own marks. It had no case like this one, with such a species on this sort of substrate, so these values' errors may be larger. On the molecules by which we chose the PAW files, r²SCAN's shifts differed on average from those of all-electron PySCF, whose whole core relaxes, by 0.04 eV for N (1%; 8 molecules; 0.02 eV in the final-state part alone) and 0.18 eV for Si (7%; 6 molecules; 0.11 eV in the final-state part alone). In tests on a few insulators and semiconductors, a line moved by 0.03 eV on average and 0.16 at most with the holes twice as far apart, at the same coverage (21 holes, in PBEsol); by 0.03 eV on average and 0.10 at most with a thicker slab (9 holes, in PBEsol); by 0.01 eV on average and 0.08 at most with a finer k-mesh (15 holes, in PBEsol); by 0.03 eV on average and 0.13 at most with a cutoff of 600 eV and exact projectors (9 holes, in r²SCAN). Between our thin slabs of one compound, the distance of the substrate's own lines from each other varies by up to about 0.4 eV (0.7 in SrTiO₃). No shift of a surface species from a free molecule was checked against measurements, and such a one also has the error of the face's vacuum level. The lines are for this coverage, and include the field of the species in the other cells. In three PBEsol tests outside metals, a quarter of the coverage moved a line by 0.14 to 0.37 eV, or 14 to 27% of the species' change to the vacuum level. A line also depends on its structure: bonds 0.02 Å shorter moved one molecule's Hf 4f by 0.22 eV.", "substrate": {"about": "Its own lines are of a hole on one atom near the clean slab's middle, which is only 2 Å under its outermost atoms, moved by their initial-state shifts to the mean of that element's atoms there.", "binding_energy_eV": {"Si 2p3/2": {"r²SCAN": 107.39, "HSE06": 107.44, "PBEsol": 107.27}, "N 1s": {"r²SCAN": 403.51, "HSE06": 403.59, "PBEsol": 403.66}}, "standard_deviation_of_those_atoms'_levels_in_r²SCAN_eV": {"Si": 0.34, "N": 0.62}, "electronic_permittivity_in_the_slab's_middle_in_r²SCAN": 4.0, "change_of_the_vacuum_level_from_the_clean_face's_in_r²SCAN_eV": -1.38}, "lines": [{"line": "N 1s", "atom": "N1", "which_is": "N in NH3, bonded to 3 H, and to Si of the surface", "atoms_like_it_with_itself": 1, "bond_lengths_ang": {"H": [1.02, 1.02, 1.02], "surface Si": [1.9]}, "height_over_the_clean_face's_outermost_heavy_atom_ang": 2.1, "binding_energy_eV": {"r²SCAN": 409.04, "HSE06": 409.08, "PBEsol": 408.9}, "shifts": [{"from": "the substrate's own line", "eV": {"r²SCAN": 5.53, "HSE06": 5.49, "PBEsol": 5.24}, "initial-state_part_in_r²SCAN_eV": 3.82, "final-state_part_in_r²SCAN_eV": 1.71}, {"from": "free NH3's N bonded to 3 H", "eV": {"r²SCAN": 3.52, "HSE06": 3.56, "PBEsol": 3.38}, "initial-state_part_in_r²SCAN_eV": 5.16, "final-state_part_in_r²SCAN_eV": -1.64}], "in_r²SCAN": {"bader_charge_without_and_with_the_hole_e": [-1.45, -1.44], "species'_gain_of_bader_electrons_with_the_hole": 0.16, "correction_for_the_hole's_images_already_included_eV": 2.26}}, {"line": "Si 2p3/2", "atom": "Si2", "which_is": "surface Si bonded to 3 N, and to N of the species", "atoms_like_it_with_itself": 1, "bond_lengths_ang": {"N": [1.66, 1.68, 1.68], "species N": [1.9]}, "height_over_the_clean_face's_outermost_heavy_atom_ang": 0.2, "binding_energy_eV": {"r²SCAN": 108.3, "HSE06": 108.38, "PBEsol": 108.17}, "shifts": [{"from": "the substrate's own line", "eV": {"r²SCAN": 0.92, "HSE06": 0.94, "PBEsol": 0.9}, "initial-state_part_in_r²SCAN_eV": 0.68, "final-state_part_in_r²SCAN_eV": 0.24}], "in_r²SCAN": {"bader_charge_without_and_with_the_hole_e": [3.09, 3.08], "correction_for_the_hole's_images_already_included_eV": 1.95}}], "agreement_of_the_functionals": {"shifts_whose_sign_they_agree_on": 3, "shifts_whose_sign_they_disagree_on": 0, "their_mean_span": "0.17 eV, or 5% of the shifts' mean size"}, "clean_face's_top_atoms'_binding_energies_in_r²SCAN_eV": ["N bonded to 2 Si, 0.0 Å deep: 400.91", "Si bonded to 3 N, 0.1 Å deep: 108.28", "N bonded to 3 Si, 0.4 Å deep: 403.96", "Si bonded to 4 N, 0.7 Å deep: 106.92", "Si bonded to 4 N, 0.6 Å deep: 108.38", "N bonded to 4 Si, 1.9 Å deep: 404.13"], "structure": {"about": "In Å, with z along the outward normal. The atoms with lines are numbered, and the rest of the species and the slab's nearest atoms follow.", "cell_ang": [[11.558, 0.0, 0.0], [-1.572, 11.451, 0.0], [0.0, 0.0, 19.0]], "atoms": ["N1 0.00 0.00 0.00", "Si2 0.12 0.14 -1.89", "H 0.28 -0.93 0.32", "H 0.61 0.69 0.44", "H -0.95 0.16 0.32", "N -0.90 -1.02 -2.49", "N -0.39 1.72 -2.16", "N 1.76 -0.15 -2.16", "Si 0.64 2.83 -3.12", "Si 2.72 1.01 -3.11", "Si -1.91 2.21 -2.72", "Si 2.44 -1.58 -2.72", "Si -0.42 -2.67 -2.87", "Si -2.60 -0.76 -2.87", "N 1.53 1.75 -4.17", "N 1.34 -2.85 -2.65", "N -3.03 0.96 -2.65"]}, "run_times": ["the ground state of a slab in VASP, in PBEsol and then r²SCAN and then HSE06, with its answer to a field (100 atoms): 530 s on 16 vCPUs (AMD EPYC).", "a core hole of a slab in VASP, in PBEsol and then r²SCAN and then HSE06, 2 runs (100 atoms): 326 to 374 s each on 16 vCPUs (Intel Xeon)."]}